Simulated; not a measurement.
{"formula": "ZrO2", "space_group": "Fm-3m", "property": "relaxed structure and ground state", "method": {"name": "PBE+D3", "program": "dft", "in_general": "The crystal is relaxed with density functional theory in a plane-wave PAW code, using PBE+D3, with spin. That is PBE, a GGA functional, with the D3(BJ) correction for dispersion forces. DFT starts from a learned potential's guess (PET-MAD or PET-OMat) where that lies near the starting structure, and from the starting structure too where the guess goes far. A few collinear magnetic orders are tried wherever a moment survives, and the relaxation keeps the starting symmetry unless such an order lowers it. All this is at 0 K, for perfectly ordered crystals, without zero-point energy, spin–orbit coupling or a Hubbard U.", "caveats": ["Pure ZrO₂ is cubic only when very hot. Cubic crystals measured at room temperature usually hold Y or Ca, with O vacancies. This is the pure oxide."]}, "structure": {"cell": {"a": 5.088}, "sites": [["Zr", "4a", 0, 0, 0], ["O", "8c", 0.25, 0.25, 0.25]], "relaxed_in": "PBE+D3", "starting_structure": "a measured one from the Crystallography Open Database", "before_relaxation": {"space_group": "Fm-3m", "cell": {"a": 5.09}, "sites": [["Zr", "4a", 0, 0, 0], ["O", "8c", 0.25, 0.25, 0.25]]}}, "values": {"volume_Å3_per_atom": 10.97, "density_g_per_cm3": 6.22, "formation_energy_eV_per_atom": -3.432, "band_gap_eV": 3.36, "least_direct_gap_eV": 3.81, "magnetic_order": "none"}, "measured": ["Measured at an unlisted temperature: a = 5.090 Å (Katz, Journal of the American Ceramic Society 54, 531, 1971; COD 1521753). The relaxed volume is 0.1% smaller."], "notes_on_the_results": {"notes": ["Relaxed ZrO₂: space group Fm-3m, 3 atoms in the primitive cell, 10.97 Å³ per atom, 6.22 g/cm³", "Neighbours: Zr has 8 O at 2.20 Å [ZrO₈ cube]. O has 4 Zr at 2.20 Å. The shortest Zr–Zr distance is 3.60 Å.", "Formation energy: −3.432 eV per atom, from hcp Zr (space group P6_3/mmc) and O₂ molecules.", "Magnetism: no moments survive from a start with parallel spins.", "Band gap (PBE+D3): 3.36 eV, indirect, from X to Γ. The least direct gap is 3.81 eV, at X."]}, "run_times": {"this_calculation": ["PBE+D3 single point, 2 runs (3 atoms): 1 s (7×7×7 k-mesh, spin-polarised) and 1 s (11×11×11 k-mesh) on 4 vCPUs (Intel Xeon).", "PBE+D3 relaxation (3 atoms, 7×7×7 k-mesh, 4 steps): 2 s on 4 vCPUs (Intel Xeon).", "PBE+D3 single point with band energies, 2 runs (3 atoms, 7×7×7 k-mesh): 1 s (bands at 5 k-points) and 2 s (bands at 73 k-points) on 4 vCPUs (Intel Xeon).", "s-dftd3, D3 dispersion energies at several volumes (3 atoms): 1 s on 4 vCPUs (AMD EPYC).", "Together these used 32 vCPU-seconds."]}}